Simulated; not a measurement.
{"formula": "NaErSe2", "space_group": "R-3m", "property": "phonon spectrum", "method": {"name": "harmonic phonons by finite displacements in r²SCAN", "program": "Our DFT code for the forces and phonopy 4.13 for the interpolation, with our own scripts for the force constants and sums", "known_error": "In our tests of r²SCAN on insulators without moments, the highest optical frequency at Γ, without any longitudinal shift, was typically 1.3% from the measured one (91 crystals) and the entropy at 298 K 1.2% (62), with nine in ten within about 6 and 4%, but one soft polar mode was 30% too low."}, "notes": ["The force constants are from frozen waves at 8 distinct wavevectors, on a superlattice that is at least 16 Å across.", "The LO–TO splitting is from Born charges and ε∞ found by perturbation theory in our DFT code with r²SCAN.", "The optical frequencies at Γ are without the shift of the longitudinal modes.", "The sums over the modes are given whether or not the crystal survives to each temperature, and leave out anharmonicity and thermal expansion.", "The sums also lack the part of the 4f electrons that are held in the core.", "An instability between the calculated wavevectors could be missed, as could a weak one to a uniform strain.", "The Debye temperature is that of a Debye spectrum with the same mean frequency, and can lie far from the usual one, which rests on the sound waves.", "The dispersion's lines are in the reciprocal axes of the conventional cell, and run from Γ up to the wave that doubles the primitive cell. A point with * is interpolated, which is least sure for the lowest branches, and can make a real mode imaginary. At ζ = 0 the longitudinal modes have their shift for that direction.", "Wavevectors q are in the reciprocal axes of the conventional cell.", "Our tests of these vibrations against measurement had no crystal with a partly filled 4f shell in the core.", "The remaining notes are on the crystal's structure and ground state.", "Er is calculated as trivalent, with its 4f electrons held in the core, so their moment and levels are left out. Its PAW file is pslibrary's, regenerated with an added f projector that was set by agreement with VASP.", "The gap in r²SCAN is usually too narrow, but the 4f levels that are left out, above all Pr's and Tb's, can really lie inside a wide gap, and make the real one narrower still."], "structure": {"cell": {"a": 4.087, "c": 20.746}, "sites": [["Na", "3a", 0, 0, 0], ["Er", "3b", 0, 0, 0.5], ["Se", "6c", 0, 0, 0.2429]], "relaxed_in": "r²SCAN", "starting_structure": "a calculated one from the Materials Project"}, "values": {"has_imaginary_modes": false, "highest_frequency_cm-1": 223, "optical_frequencies_at_gamma_cm-1": [109, 109, 133, 133, 141, 141, 158, 170, 190], "highest_longitudinal_frequency_at_gamma_cm-1": 223, "frequencies_at_zone_boundary_cm-1": {"q = (0, 0, 3/2)": [34, 34, 56, 102, 102, 126, 126, 145, 149, 149, 205, 220], "q = (0, 1/2, 1)": [62, 69, 96, 115, 131, 134, 135, 150, 159, 168, 173, 184], "q = (1/2, 0, 1/2)": [69, 71, 110, 110, 135, 139, 140, 149, 156, 159, 167, 182]}, "dispersion_cm-1": {"(ζ, 0, 0)": {"ζ = 0": [0, 0, 0, 109, 114, 133, 133, 141, 158, 170, 190, 217], "ζ = 3/8*": [66, 67, 100, 109, 133, 137, 141, 145, 150, 165, 169, 194], "ζ = 3/4": [46, 52, 78, 112, 132, 132, 146, 151, 155, 164, 173, 184], "ζ = 9/8*": [41, 42, 55, 103, 114, 128, 139, 148, 150, 153, 194, 211], "ζ = 3/2": [62, 69, 96, 115, 131, 134, 135, 150, 159, 168, 173, 184]}, "(ζ, ζ, 0)": {"ζ = 0": [0, 0, 0, 109, 114, 133, 133, 141, 158, 170, 190, 217], "ζ = 1/6*": [52, 63, 87, 115, 123, 135, 142, 147, 157, 166, 167, 200], "ζ = 1/4": [66, 82, 96, 127, 131, 139, 143, 154, 155, 162, 167, 177], "ζ = 1/3*": [69, 97, 97, 128, 137, 138, 145, 149, 157, 162, 168, 172], "ζ = 1/2": [62, 69, 96, 115, 131, 134, 135, 150, 159, 168, 173, 184]}, "(0, 0, ζ)": {"ζ = 0": [0, 0, 0, 109, 109, 133, 133, 141, 141, 170, 190, 223], "ζ = 3/8*": [13, 13, 20, 108, 108, 132, 132, 142, 142, 165, 194, 222], "ζ = 3/4*": [24, 24, 38, 105, 105, 130, 130, 145, 145, 156, 200, 221], "ζ = 9/8*": [31, 31, 51, 103, 103, 127, 127, 148, 148, 148, 204, 220], "ζ = 3/2": [34, 34, 56, 102, 102, 126, 126, 145, 149, 149, 205, 220]}}, "density_of_states": {"bin_width_cm-1": 20, "percent_of_modes": [0, 1, 6, 10, 7, 9, 18, 26, 16, 5, 2, 0]}, "mean_frequency_cm-1": 130, "mean_frequency_by_element_cm-1": {"Na": 144, "Er": 102, "Se": 137}, "debye_temperature_of_the_mean_frequency_K": 249, "widest_gap_cm-1": 0, "zero_point_energy_meV_per_atom": 24.2, "vibrational_free_energy_meV_per_atom": {"50 K": 23, "100 K": 18, "200 K": -5, "298 K": -40, "600 K": -190, "1000 K": -450}, "vibrational_entropy_J_per_K_mol_atoms": {"50 K": 4.7, "100 K": 14.6, "200 K": 29.2, "298 K": 38.7, "600 K": 55.8, "1000 K": 68.5}, "isochoric_heat_capacity_J_per_K_mol_atoms": {"50 K": 9.5, "100 K": 18.6, "200 K": 23.1, "298 K": 24.1, "600 K": 24.7, "1000 K": 24.9}, "isochoric_specific_heat_at_298_K_J_per_g_K": 0.277, "mean_on_site_force_constant_N_per_m": {"Na": 29, "Er": 123, "Se": 94}, "rms_displacement_along_one_axis_at_298_K_Å": {"Na": 0.138, "Er": 0.091, "Se": 0.092}, "rms_displacement_along_one_axis_at_0_K_Å": {"Na": 0.073, "Er": 0.035, "Se": 0.042}, "rms_displacement_by_axis_at_298_K_Å": {"Na": {"c": 0.13, "perpendicular to c": 0.142}, "Er": {"c": 0.103, "perpendicular to c": 0.085}, "Se": {"c": 0.095, "perpendicular to c": 0.09}}}, "ground_state": {"method": "r²SCAN", "program": "our DFT code", "energy_above_hull_meV_per_atom": 0, "magnetic_order_without_4f_moments": "none"}, "notes_on_the_results": {"notes": ["The zone's boundary is listed only where a wave doubles the cell. The softest mode there has 60% of its kinetic energy on Er and 40% on Se, and moves the atoms mostly perpendicular to c. Er moves furthest.", "The spectrum has no gap wider than 6 cm⁻¹."]}, "run_times": {"this_property": ["Our DFT code, r²SCAN single point, 19 runs: from 11 s (4 atoms, 256 k-points) to 48 s (8 atoms, 128 k-points) on 4 vCPUs (AMD EPYC), summing to 10 min.", "Our DFT code, r²SCAN single point, 15 runs (16 atoms, 64 k-points): 20 to 28 s each on 16 vCPUs (AMD EPYC), summing to 5.7 min.", "Our DFT code, r²SCAN DFPT permittivity and Born charges with their ground state (4 atoms, 108 k-points, 864-point k-mesh for the field's response in a reduced basis, 1,176-point k-mesh for the sum of the electric susceptibility): 3.6 min on 4 vCPUs (AMD EPYC).", "phonopy, phonon spectrum and thermal properties from given force constants (4 atoms): 2 s on 4 vCPUs (AMD EPYC).", "phonopy, phonon density of states from given force constants (4 atoms): 1 s on 4 vCPUs (AMD EPYC).", "phonopy, phonon dispersion from given force constants (4 atoms): 2 s on 4 vCPUs (AMD EPYC).", "Together these used 2.4 vCPU-hours."]}}